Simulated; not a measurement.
{"formula": "Sr2Zn3In5", "space_group": "P-4m2", "property": "plasma frequency and Fermi velocity", "method": {"name": "r²SCAN", "program": "The DFT code and BoltzTraP2 26.3.1", "known_error": "In our tests on 28 metals, its plasma frequencies missed the measured ones by 13% in the median and were mostly too high, most of all in the magnets Fe and FeSn, at 1.7 and 2.6 times the measured."}, "notes": ["BoltzTraP2 interpolated the bands from 3528 irreducible k-points. The sums over the Fermi surface are at 300 K, without spin–orbit coupling. The plasma frequency is Drude's, unscreened. All electrons are taken to have one mean free path λ, which isn't calculated. Correlations that make electrons heavier are left out."], "structure": {"cell": {"a": 4.577, "c": 11.961}, "sites": [["Sr", "2g", 0, 0.5, 0.2287], ["Zn", "1a", 0, 0, 0], ["Zn", "2g", 0, 0.5, 0.8807], ["In", "1b", 0.5, 0.5, 0], ["In", "1c", 0.5, 0.5, 0.5], ["In", "1d", 0, 0, 0.5], ["In", "2g", 0, 0.5, 0.6592]], "relaxed_in": "r²SCAN", "starting_structure": "a calculated one from the Alexandria database"}, "values": {"plasma_frequency_eV": 4.85, "rms_fermi_velocity_1e5_m_per_s": 8.33, "resistivity_times_mean_free_path_1e-16_ohm_m2": 18.1, "lowest_plasma_frequency_eV": 4.0, "highest_plasma_frequency_eV": 5.22, "resistivity_times_mean_free_path_along_best_axis_1e-16_ohm_m2": 15.7, "resistivity_times_mean_free_path_along_worst_axis_1e-16_ohm_m2": 25.9}, "ground_state": {"method": "r²SCAN", "program": "dft", "energy_above_hull_meV_per_atom": 52, "magnetic_order": "none"}, "notes_on_the_results": {"notes": ["The plasma frequency is 5.22 eV in the ab plane and 4.00 along c, with a root mean square of 4.85. On their own k-mesh, these sums have 0.32 states per eV and atom at the Fermi level.", "The resistivity times λ is 15.7 × 10⁻¹⁶ Ω m² in the ab plane and 25.9 along c, with a harmonic mean of 18.1.", "The remaining notes are on the crystal's structure and ground state.", "Another structure of this formula, one from Alexandria in space group Ibam, lies 29 meV per atom below the crystal."]}, "run_times": {"this_property": ["r²SCAN single point with band energies (10 atoms, 196 k-points, bands at 40 k-points): 22 s on 4 vCPUs (AMD EPYC).", "r²SCAN single point with band energies, 11 runs (10 atoms, 196 k-points): from 13 s (bands at 92 k-points) to 1.8 min (bands at 1,764 k-points) on 16 vCPUs, summing to 8.2 min.", "BoltzTraP2, band interpolation and Boltzmann transport, 5 runs (10 atoms): from 6 s (5 bands, 40 irreducible k-points) to 21 s (6 bands, 1,350 irreducible k-points) on 4 vCPUs (AMD EPYC), summing to 56 s.", "BoltzTraP2, band interpolation and Boltzmann transport (10 atoms, 6 bands, 3,528 irreducible k-points): 1.8 min on 32 vCPUs (AMD EPYC).", "Together these used 3.3 vCPU-hours."]}}